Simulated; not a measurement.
{"formula": "Tl2Sn3Se6", "space_group": "C2/m", "property": "plasma frequency and Fermi velocity", "method": {"name": "r²SCAN+rVV10", "program": "The DFT code and BoltzTraP2 26.3.1", "known_error": "In our tests on 28 metals, its plasma frequencies missed the measured ones by 13% in the median and were mostly too high, most of all in the magnets Fe and FeSn, at 1.7 and 2.6 times the measured."}, "notes": ["BoltzTraP2 interpolated the bands from 1430 irreducible k-points. The sums over the Fermi surface are at 300 K, without spin–orbit coupling. The plasma frequency is Drude's, unscreened. All electrons are taken to have one mean free path λ, which isn't calculated. Correlations that make electrons heavier are left out."], "structure": {"cell": {"a": 6.808, "b": 11.975, "c": 8.038, "beta": 107.55}, "sites": [["Tl", "4g", 0, 0.1675, 0], ["Sn", "2c", 0, 0, 0.5], ["Sn", "4h", 0, 0.3314, 0.5], ["Se", "4i", 0.2592, 0, 0.2903], ["Se", "8j", 0.2406, 0.1609, 0.7102]], "relaxed_in": "r²SCAN+rVV10", "starting_structure": "a calculated one from the Alexandria database"}, "values": {"plasma_frequency_eV": 2.35, "rms_fermi_velocity_1e5_m_per_s": 3.36, "resistivity_times_mean_free_path_1e-16_ohm_m2": 32.0, "lowest_plasma_frequency_eV": 2.02, "highest_plasma_frequency_eV": 2.81, "resistivity_times_mean_free_path_along_best_axis_1e-16_ohm_m2": 22.8, "resistivity_times_mean_free_path_along_worst_axis_1e-16_ohm_m2": 42.2}, "ground_state": {"method": "r²SCAN+rVV10", "program": "dft", "energy_above_hull_meV_per_atom": 43, "magnetic_order": "none"}, "notes_on_the_results": {"notes": ["The plasma frequency is 2.81 eV at 3° from [10−1], 2.14 along b and 2.02 at 7° from [101], with a root mean square of 2.35. On their own k-mesh, these sums have 0.53 states per eV and atom at the Fermi level.", "The resistivity times λ is 22.8 × 10⁻¹⁶ Ω m² along [10−1], 38.0 along b and 42.2 at 9° from [101], with a harmonic mean of 32.0."]}, "run_times": {"this_property": ["r²SCAN+rVV10 single point with band energies, 7 runs (11 atoms, 180 k-points): from 18 s (bands at 77 k-points) to 40 s (bands at 320 k-points) on 16 vCPUs, summing to 3.6 min.", "BoltzTraP2, band interpolation and Boltzmann transport, 4 runs (11 atoms, 3 bands): from 2 s (77 irreducible k-points) to 8 s (1,430 irreducible k-points) on 4 vCPUs (AMD EPYC), summing to 17 s.", "Together these used 59 vCPU-minutes."]}}